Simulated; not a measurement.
{"formula": "Ba2PtZrO6", "space_group": "Fm-3m", "property": "point defect", "of": {"defect": "Pt on Zr's site"}, "method": {"name": "HSE06 supercell at one k-point, with the atoms held where r²SCAN left them after a search in PBEsol, and corrected for its size", "program": "VASP 6.6.1, with our DFT code for the band gap and the permittivities, and pydefect 0.10.1 for the correction"}, "notes": ["Each charge's spin was chosen at a k-point that splits degenerate levels, and in PBEsol unless another came close there, so a higher one may be the true one. An electron that might trap itself beside it wasn't sought. Only the nearest neighbours are listed, so longer bonds may be left out.", "The remaining notes are on the crystal's structure and ground state.", "In our tests on compounds of Rh, Ir, Pd, Pt or Au with oxygen or a halogen, the gap in r²SCAN was typically 30 to 50% narrower than HSE06's, which may itself be too wide.", "With spin–orbit coupling a gap in r²SCAN is usually too narrow, so it needn't be nearer the real one than the gap without."], "structure": {"cell": {"a": 8.211}, "sites": [["Ba", "8c", 0.25, 0.25, 0.25], ["Pt", "4a", 0, 0, 0], ["Zr", "4b", 0.5, 0.5, 0.5], ["O", "24e", 0.2464, 0, 0]], "relaxed_in": "r²SCAN", "starting_structure": "a calculated one from the Alexandria database"}, "values": {"host_band_gap_eV": 3.31, "stable_charges": [1, 0, -1, -2, -3, -4], "transition_levels": [{"charges": "+1/0", "above_valence_band_eV": 0.35, "below_conduction_band_eV": 2.96}, {"charges": "0/-1", "above_valence_band_eV": 1.91, "below_conduction_band_eV": 1.4}, {"charges": "-1/-2", "above_valence_band_eV": 1.97, "below_conduction_band_eV": 1.35}, {"charges": "-2/-3", "above_valence_band_eV": 2.87, "below_conduction_band_eV": 0.44}, {"charges": "-3/-4", "above_valence_band_eV": 3.07, "below_conduction_band_eV": 0.25}]}, "ground_state": {"method": "r²SCAN", "program": "our DFT code", "energy_above_hull_meV_per_atom": 0, "magnetic_order": "none"}, "notes_on_the_results": {"notes": ["Charges from +2 to −4 were calculated, in a supercell of 60 atoms whose images lie 10.1 Å apart. There, at one mean-value k-point, away from Γ, VASP relaxed 23 defect structures with PBEsol, and then, with r²SCAN, the best at each charge that the defect held. A relaxation stops, often at its first step in the second functional, once it is predicted to gain under 4 meV more in the first or 8 meV in the second, and that gain is counted. One that runs out of steps may have up to 50 meV left. The size correction (after Kumagai and Oba) uses a static permittivity of 19.7.", "VASP then ran HSE06 on seven of the defect's structures and on the perfect cell, with the atoms held. Those are the states that were stable in r²SCAN or might become so, with any other spin that lay lowest in PBEsol but that neither of the two could hold, and the hybrid hasn't tested any other charge. The valence-band top is the perfect cell's highest level, moved by r²SCAN's step from its k-point to the true top, and the gap of 3.3 eV is HSE06's by our DFT code. These values leave out spin–orbit coupling, which narrows the ground state's gap by 0.12 eV.", "As the Fermi level rises through the gap, the defect's charge goes from +1 to 0, then −1, then −2, then −3, then −4. (+1/0) lies 0.35 eV above the valence-band top and 2.96 eV below the conduction-band bottom. (0/−1) lies 1.91 eV above the valence-band top and 1.40 eV below the conduction-band bottom. (−1/−2) lies 1.97 eV above the valence-band top and 1.35 eV below the conduction-band bottom. (−2/−3) lies 2.87 eV above the valence-band top and 0.44 eV below the conduction-band bottom. (−3/−4) lies 3.07 eV above the valence-band top and 0.25 eV below the conduction-band bottom.", "Counting from the valence-band top, the study from r²SCAN's energies, in the same gap, has (+1/0) at 0.93 eV; (0/−1) at 1.99 eV; (−1/−2) at 2.06 eV; (−2/−3) at 2.71 eV; (−3/−4) at 2.82 eV. Not all of that study's levels are settled.", "At a charge of 0, it has 6 O at 2.06 Å, where Zr had 6 O at 2.08 Å. At a charge of −1, with one unpaired electron and 49% of the atoms' spin on one Pt, it has 6 O at 2.06 to 2.12 Å, where Zr had 6 O at 2.08 Å. At a charge of +1, with one unpaired electron and 34% of the atoms' spin on one Pt, it has 6 O at 2.02 to 2.06 Å, where Zr had 6 O at 2.08 Å. At a charge of −2, with two unpaired electrons and 53% of the atoms' spin on one Pt, it has 6 O at 2.12 Å, where Zr had 6 O at 2.08 Å. At a charge of −3, with one unpaired electron and 30% of the atoms' spin on one Pt, it has 6 O at 2.11 to 2.15 Å, where Zr had 6 O at 2.08 Å.", "Where Pt has a partly filled d or f shell, its levels are less sure, since its structures and spins come from semilocal functionals, and a hybrid too can misplace such a shell. This method has missed carriers that trap themselves on low-spin Co in its oxides, so it may miss one on Pt here, and a level near a band edge may in truth be deeper. That near the conduction-band bottom, and at so high a charge, (−3/−4) may not lie in the gap at all, given the error of the correction for the cell's size.", "The charges −1 and −3 are stable by 0.10 eV at most, which is within this method's error, so they may not all be stable. In the study in r²SCAN, but for the move of the valence-band top to HSE06's, the last hole at a charge of +1 is bound hardly more deeply, if at all, than one that traps itself in the perfect crystal, which gains perhaps 0.27 eV with its self-interaction avoided. So it may belong or pass to the host, and that charge may not be stable. In the study in r²SCAN, the last electron at a charge of −4 is bound hardly more deeply, if at all, than one that traps itself in the perfect crystal, which gains 0.40 eV with its self-interaction avoided. So it may belong or pass to the host, and that charge may not be stable. In such a compound of Pt, HSE06's gap may be too wide as well as too narrow, and the levels' depths err with it."], "on_the_method": {"known_error": "This sort of defect wasn't checked systematically, but donors' levels deeper than 0.1 eV were 0.3 eV from measured ones on average, and anion vacancies' 0.5 eV."}}, "run_times": {"this_property": ["Our DFT code, HSE06 single point (10 atoms, 4×4×4 k-mesh): 10 s on 16 vCPUs (AMD EPYC).", "Our DFT code, r²SCAN single point with band energies (10 atoms, 5×5×5 k-mesh, bands at 4 k-points): 10 s on 4 vCPUs (Intel Xeon).", "Our DFT code, r²SCAN DFPT Γ-point phonons, permittivity and Born charges with their ground state (10 atoms, 5×5×5 k-mesh, further k-points of its own for the field's response): 25 s on 16 vCPUs (AMD EPYC).", "pydefect, finite-size charge corrections, 37 runs: 1 to 5 s each on 4 vCPUs (AMD EPYC), summing to 80 s.", "Its runs, timed or not, include those on the perfect crystal, and the semilocal search for the defect's structures."]}}